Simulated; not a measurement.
{"formula": "ZrB2", "space_group": "P6/mmm", "property": "the elastic constants, and the bulk, shear and Young's moduli", "method": {"name": "small strains, starting from the crystal as relaxed in revPBE+D3", "program": "our DFT code", "run_in": "revPBE+D3", "as_run": ["Our DFT code strained the relaxed crystal, in revPBE+D3."], "in_general": "The cell is strained slightly along each independent direction, its atoms are relaxed, and the elastic constants are read from the stresses, in the ground state's own method and magnetic order. The moduli are Hill's means for a dense polycrystal at 0 K. They say how a perfect crystal gives at first, and nothing of when it yields or breaks. Our DFT code, VASP or ABINIT gives the forces and stresses, and our own scripts fit the constants to them. Outside our DFT code they also relax the atoms, and they correct VASP's stress for its cutoff."}, "notes": ["Our DFT code strained the relaxed crystal, in revPBE+D3."], "structure": {"cell": {"a": 3.132, "c": 3.495}, "sites": [["Zr", "1a", 0, 0, 0], ["B", "2d", "1/3", "2/3", 0.5]], "relaxed_in": "revPBE+D3", "starting_structure": "a measured one from the Crystallography Open Database"}, "values": {"bulk_modulus_in_GPa": 255, "shear_modulus_in_GPa": 254, "Young's_modulus_in_GPa": 572}, "notes_on_the_results": {"notes": ["Elastic constants in GPa (atoms relaxed under strains of about 2%, x along a and y in the plane of a and b): C₁₁ = 606, C₁₂ = 50.8, C₁₃ = 131, C₃₃ = 461, C₄₄ = 281.", "A polycrystal, by Hill's mean: bulk modulus 255 GPa, shear modulus 254 GPa, Young's modulus 572 GPa, Poisson's ratio 0.13."]}, "run_times": {"this_calculation": ["Our DFT code, revPBE+D3 relaxation in a fixed cell for the elastic constants, 2 runs (3 atoms, 11,109 k-points, 1 step): 3 to 7 s each on 4 vCPUs (AMD EPYC).", "Our DFT code, revPBE+D3 relaxation in a fixed cell for the elastic constants, 2 runs (3 atoms, 11,109 k-points, 3 steps): 20 to 21 s each on 16 vCPUs.", "Together these used 12 vCPU-minutes."]}}